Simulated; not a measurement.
{"formula": "Na3RuBr7", "space_group": "Cm", "property": "band gap", "method": {"name": "HSE06, without phonons or spin–orbit coupling", "program": "dft", "known_error": "In our one test on a magnet of a 4d or 5d metal HSE06's gap was about 2 eV wider than the measured one, and in 44 magnetic insulators of 3d metals it missed by 0.7 eV on average."}, "notes": ["Whether the gap is direct is judged in the zone of the magnetic cell, which is twice as large as the crystal's primitive cell and folds its bands.", "The remaining notes are on the crystal's structure and ground state.", "r²SCAN+rVV10 can choose the wrong magnetic order, or give one to a crystal that really has none."], "caution": "The crystal's structure or ground state is in some doubt; see the notes after the results.", "values": {"band_gap_eV": 1.57, "gap_type": "indirect", "least_direct_gap_eV": 1.64}, "structure": {"cell": {"a": 11.297, "b": 8.773, "c": 7.05, "beta": 94.24}, "sites": [["Na", "2a", 0, 0, 0], ["Na", "4b", 0.1708, 0.2741, 0.4686], ["Ru", "2a", 0.6631, 0, 0.969], ["Br", "2a", 0.0635, 0, 0.3889], ["Br", "2a", 0.5308, 0, 0.2392], ["Br", "2a", 0.8004, 0, 0.6973], ["Br", "4b", 0.035, 0.302, 0.801], ["Br", "4b", 0.2894, 0.2971, 0.1206]], "relaxed_in": "r²SCAN+rVV10", "starting_structure": "a calculated one from the Alexandria database"}, "ground_state": {"method": "r²SCAN+rVV10", "program": "dft", "energy_above_hull_meV_per_atom": 76, "band_gap_eV": 0.35, "magnetic_order": "antiferromagnetic", "kind_of_order_is_decided_in_this_method": false}, "notes_on_the_results": {"notes": ["The remaining notes are on the crystal's structure and ground state.", "The magnetic order is undecided, since the lowest states are too close to rank with confidence. The spins lie 7.0 Å or more apart and hardly couple, so they would be paramagnetic at all but the lowest temperatures.", "The gap depends on the order: in r²SCAN+rVV10 and on the same k-points, another state, with a net moment of 2.0 μB per formula unit, has a gap that is 0.12 eV narrower.", "The ground state leaves out spin–orbit coupling, which is strong on Ru, and can change or remove the moments, and with them the order and any gap."]}, "run_times": {"this_property": ["HSE06 single point with band energies (22 atoms, 16 k-points, bands at 3 k-points, spin-polarised): 2.5 min on 32 vCPUs (Intel Xeon)."]}}